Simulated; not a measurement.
{"property": "adsorption energy", "adsorbate": "HBr", "adsorbate_name": "hydrogen bromide", "adsorbate_formula": "HBr", "surface": "bare wurtzite ZnO(10-10)", "series": ["Adsorption of the hydrides of Ge, As, Se and Br on bare wurtzite ZnO(10-10), changing the element", "Adsorption of the hydrogen halides on bare wurtzite ZnO(10-10), changing the halogen", "Adsorption of HBr on the bare nonpolar faces of hexagonal semiconductors, changing the compound", "Adsorption of HBr on bare oxides, changing the oxide", "Adsorption of HBr on wurtzite ZnO(10-10), changing how the surface is ended"], "definition": "The energy of the slab with one adsorbate, less those of the relaxed clean slab and the free adsorbate, so that a negative one means binding. It has no zero-point, thermal or spin–orbit term.", "method": "Plane-wave PAW DFT, with a dipole correction and Gaussian smearing of 0.01 eV, extrapolated to none. r²SCAN+rVV10 relaxed the slabs at a cutoff of 570 eV with the Γ point. rev-vdW-DF2, RPBE-D3, HSE06-D3 and ωB97M-V are self-consistent single points on those structures, at 510 eV (570 for ωB97M-V). D3 is the dftd3 library's, with zero damping for RPBE and Becke–Johnson damping for HSE06. The free adsorbate is in a box, at Γ. The DFT code's cutoffs are the middle of a smooth edge, and its single points have its search for lower electronic states. The slab's runs have no spin, and that with the adsorbate was tested for a magnetic state.", "slab": "The slab was cut from the bulk crystal, with 4 bilayers, of which the lowest 2 are held. Its back is bare and relaxed. Its cell has 64 Zn and 64 O, and one adsorbate on one side, which is 0.75 per nm².", "search": "The learned potential PET-MAD with D3 proposed poses from 80 starts and 24 further moves, and a second search proposed other sites for a product. DFT took a few steps in 12 trials, and went on to relax 5. The search was for the whole molecule, and didn't look for its reactions, whose products may lie much lower. Starts were put in contact, so a barrier may lie between the gas and a structure here.", "known_errors": "Against 25 measured energies of small molecules on bare MgO, TiO₂ and ZnO, r²SCAN+rVV10 passed our check. It missed them by 0.12 eV on average (20% of their mean), always binding too strongly, and changes between like cases by 0.08 eV (23%). The other methods' errors in the energies were 9% in rev-vdW-DF2, 17% in RPBE-D3, 24% in HSE06-D3 and 19% in ωB97M-V. None of those adsorbates had Br, so this case counts as unchecked. In 76 adsorptions of molecules on silicon and, less often, its oxide and nitride, mostly weak ones, the mean differences from our values corrected to CCSD(T) were 8% (0.05 eV) for r²SCAN+rVV10, 10% for rev-vdW-DF2, 12% for ωB97M-V, 15% for RPBE-D3 and 17% for HSE06-D3. In 70 random cases, two searches that were at least as thorough as this one differed by over 0.05 eV in five (by up to 1.2 eV, or about 50%), and in a sixth only one of them found a minimum with the molecule whole. So a lower structure is missed in a few per cent or more. In 25 cases, 1.3 to 2 times the area moved the energy by 0.02 eV on average (1%), and 0.19 at most. In 27 cases on nine crystalline faces, a slab half as thick again moved it by 0.01 eV on average (1%) and 0.08 at most, but on rutile TiO₂(110) the thickness moved it by up to 0.3 eV (12%).", "adsorption_energy_eV": {"r²SCAN+rVV10": -0.64, "rev-vdW-DF2": -0.54, "RPBE-D3": -0.51, "HSE06-D3": -0.63, "ωB97M-V": -0.59}, "agreement": "The 5 functionals agree on the sign. They span 0.13 eV, or 20% of r²SCAN+rVV10's value.", "lower_product_from_another_start": {"about": "So in r²SCAN+rVV10 the whole adsorbate is at best metastable. The barrier to this wasn't calculated and may be high, and other products may lie lower.", "binding": "It is split into Br (bonded to the surface's Zn) and H (bonded to the surface's O). Within the adsorbate 1 Br–H bond opened.", "energy_from_the_same_zero_eV": {"r²SCAN+rVV10": -2.44, "rev-vdW-DF2": -2.2, "RPBE-D3": -2.32, "HSE06-D3": -2.52, "ωB97M-V": -2.49}}, "log10_of_the_desorption_rate_per_s": {"about": "Only an estimate, which takes the binding energy for the barrier. Its prefactor of 1e15 per second is assumed, and could be off by two or three powers of ten. Each 0.1 eV of error in the energy is about another, and r²SCAN+rVV10 mostly binds too strongly, so the true rate is probably higher, and may lie outside the range. A reaction may come first.", "150 °C": {"r²SCAN+rVV10": 7, "range_over_the_functionals": [7, 9]}, "300 °C": {"r²SCAN+rVV10": 9, "range_over_the_functionals": [9, 11]}}, "in_r²SCAN+rVV10": {"geometry": {"about": "A bond here is a distance within 0.4 Å of the sum of two covalent radii, or 0.3 Å with H.", "binding": "Its Br is bonded to 1 Zn of the surface.", "bonds_to_the_surface": {"adsorbate Br to surface Zn (which had bonds to 3 O)": {"ang": [2.64], "bond_index_ICOBI": [0.16]}}, "height_of_its_lowest_Br_over_the_outermost_O_ang": 2.12, "its_most_changed_bonds_free_and_adsorbed_ang": {"Br–H": [[1.418, 1.432]]}, "largest_move_in_the_slab_but_for_H_ang": {"Zn": 0.18}, "shortest_distance_to_its_periodic_images_ang": 9.22}, "parts_of_the_energy_eV": {"straining_the_slab": 0.06, "straining_the_adsorbate": 0.0, "joining_the_two_in_those_shapes": -0.7}, "rVV10's_term_within_the_whole_eV": -0.16, "bader_charges_e": {"net_on_the_adsorbate's_atoms": 0.07, "at_its_closest_bonds_before_and_after": {"adsorbate Br": [-0.13, -0.07], "surface Zn (which had bonds to 3 O)": [1.25, 1.24]}}, "dipole_of_the_free_adsorbate_debye": 0.83, "shift_of_the_vacuum_level_on_adsorption_eV": -0.43, "vibrations": {"about": "Harmonic and unscaled. The slab is fixed but for atoms bonded to the adsorbate (unless 6.5 or more times as heavy as their partner), so some modes are partly the slab's. The zero-point change is with all of it fixed. The adsorbed list has only modes with over 12% of their kinetic energy on the adsorbate, so it may lack the Br–Zn stretching against the surface, in which mostly the slab's lighter atom moves. Modes against the surface are rough, and those under 100 cm⁻¹ aren't listed.", "free_per_cm": [2640], "adsorbed_per_cm": [2538, 435, 312], "change_of_zero_point_energy_on_adsorption_eV": 0.05}, "structure": {"about": "In Å, from the slab's nearest atom, with z along the outward normal.", "cell_ang": [[12.903, 0.0, 0.0], [0.0, 10.392, 0.0], [0.0, 0.0, 26.0]], "adsorbate": ["Br 0.00 -1.28 2.31", "H 0.00 -0.07 3.08"], "nearest_atoms_of_the_slab": ["Zn 0.00 0.00 0.00", "O 0.00 -3.31 0.20", "O 0.00 1.85 0.20", "O 1.61 -0.75 -0.80", "O -1.61 -0.75 -0.80", "Zn 1.62 -2.71 -0.66", "Zn -1.62 -2.71 -0.66", "Zn 3.21 0.07 -0.18", "Zn -3.22 0.07 -0.18", "O 3.22 -3.33 0.18"]}}, "orbital_levels_from_the_vacuum_eV": {"about": "A thin slab's edges differ from a thick crystal's, and may be those of either face. An empty level within 1.2 eV of the vacuum is left out.", "r²SCAN+rVV10": {"clean_slab_over_the_whole_zone": {"highest_filled": -5.9, "lowest_empty": -4.64}, "free_adsorbate": {"highest_filled": -7.74}, "with_the_adsorbate_on_the_mesh": {"highest_filled": -5.47, "lowest_empty": -4.2, "shares_of_those_on_the_adsorbate": [0.0, 0.01]}}, "HSE06": {"clean_slab_over_the_whole_zone": {"highest_filled": -6.7, "lowest_empty": -4.16}, "free_adsorbate": {"highest_filled": -8.37}, "with_the_adsorbate_on_the_mesh": {"highest_filled": -6.3, "lowest_empty": -3.73, "shares_of_those_on_the_adsorbate": [0.0, 0.01]}}}, "runs_below": "They are those on the slab with its adsorbate, and any that ran out of memory. The references' had like inputs, and are left out with their warnings. The first steps were stopped after six on purpose, which the DFT code can call a failure.", "run_times": ["search for poses with the learned potential PET-MAD-S 1.6.0 and D3 (130 atoms): 394 s on 16 vCPUs (Intel Xeon).", "r²SCAN+rVV10 first steps from several poses in the DFT code, 4 runs (130 atoms): 115 to 271 s each on 8 vCPUs (AMD EPYC).", "r²SCAN+rVV10 relaxation, 4 runs (130 atoms): 42 to 248 s each on 8 vCPUs (AMD EPYC, Intel Xeon).", "relaxations with a learned potential, and not DFT (130 atoms): 25 s on one shared H100.", "r²SCAN+rVV10 forces at displaced structures, for vibrations, in the DFT code (130 atoms): 449 s on 8 vCPUs (AMD EPYC).", "r²SCAN+rVV10 single point, 2 runs (130 atoms): 108 to 210 s each on 8 vCPUs (AMD EPYC).", "rev-vdW-DF2 and RPBE single points, 2 runs (130 atoms): 32 to 37 s each on 8 vCPUs (AMD EPYC).", "HSE06 single point, 2 runs (130 atoms): 12 to 13 s each on one H200.", "ωB97M-V single point, 2 runs (130 atoms): 18 to 19 s each on one H200."]}